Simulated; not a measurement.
{"reaction": "[LuBr3]2 → 2 LuBr3", "what": "Splitting the dimer of lutetium tribromide, in the gas", "about": "Each species is calculated as one uncharged molecule in vacuum, in its lowest form found, whatever its form in a real solid, liquid or vapour. Molecules are chosen to fill series, and some have never been made.", "series": ["Splitting the dimer of MBr3, in the gas", "Splitting the dimer of LuZ3, in the gas"], "method": {"program": "The DFT code, in Gaussian basis sets, with all electrons and scalar relativity (X2C).", "structures": "Shapes, conformers and spins were searched with the learned potential OrbMol-v2. The lowest few of each spin were then relaxed in PBE0-D3(BJ), which also gave the harmonic vibrations. That used x2c-TZVPPall on C and H, and the energies' basis on other atoms.", "energies": "Single points on those structures, each with a search for lower electronic states, in x2c-TZVPPall (quadruple zeta from K on) with added diffuse functions, and with no counterpoise correction. Open shells are unrestricted, and so is a singlet where that lowers it. Each species has the spin that is lowest in ωB97M-V, which is the main method. ωB97M(2) is a double hybrid.", "CCSD(T)": "On restricted Hartree–Fock orbitals, in x2c-TZVPPall, plus MP2's change on going to x2c-QZVPPall with added diffuse functions. Hf to Hg instead have cc-pwCVTZ-PP and cc-pwCVQZ-PP, with core potentials. The valence is correlated, with any shells just under it, and the rest is frozen. It isn't extrapolated to a complete basis.", "thermal_terms": "An ideal gas at 1 bar, of rigid rotors with PBE0-D3(BJ)'s unscaled harmonic vibrations. The entropy of modes under about 100 cm⁻¹ is damped by Grimme's formula. Only one conformer counts, so entropies and free energies of floppy molecules are rough. All the methods share these terms, and the spin–orbit shift.", "charges_and_bond_orders": "Intrinsic charges and spin populations come from the DFT code's own form of intrinsic atomic orbitals, and bond orders are Wiberg–Mayer indices in similar orbitals.", "spin_orbit_coupling": "Its shift is that of self-consistent two-component PBE0, in a triple-zeta basis with spin–orbit core potentials on heavy atoms. A light degenerate radical has its first-order lowering instead, and a free F, Cl or Br atom has its hydride's shift plus that lowering (an atom's from the DFT code's built-in PBE atom)."}, "check_against_measurements": "This reaction counts as unchecked, as the check had too few cases like it. On 20 measured enthalpies of splitting dimers (halides of Li, Na, K, Al, Ga, In, Sn and Fe, and Al2Me6), ωB97M-V is off by a mean of 5 kJ/mol (3.1%), and passes the marks that were set beforehand.", "check_of_the_search": "Of 139 random reactions that were searched again, with 2.5 times the effort and other random starts, 0 of 263 species and 2 of 32 saddles came out over 4 kJ/mol lower. The largest fall in a barrier was 41 kJ/mol (13%). The reaction enthalpies moved by a mean of 0.1 kJ/mol (0.04%). That leaves out 1 whose repeat hadn't ended.", "products_less_reactants": {"enthalpy_at_298_K_kJ_per_mol": {"ωB97M-V": 209.6, "PBE0-D3(BJ)": 209.7, "r²SCAN-D4": 213.3, "ωB97M(2)": 220.0, "CCSD(T)": 219.1}, "agreement": "The 5 values agree on its sign. They span 10 kJ/mol, or 5% of ωB97M-V's.", "its_parts_kJ_per_mol": {"ωB97M-V electronic energy": 215.1, "spin–orbit shift": -0.5, "PBE0-D3(BJ) zero-point energy": -2.1, "heating to 298 K": -2.9}, "PBE0-D3(BJ)_entropy_at_298_K_J_per_mol_K": 179, "ωB97M-V_Gibbs_energy_at_1_bar_kJ_per_mol": {"298 K": 156, "500 K": 117, "700 K": 77}, "D3(BJ)_dispersion's_part_of_PBE0's_value_kJ_per_mol": 20.6}, "ceilings_on_the_rate": {"method": "A rough ceiling, as no path was searched: the equilibrium constant, times the rate at which the two products would rejoin if every collision of hard spheres 5 Å across did so, and at most kT/h. A barrier to rejoining, a change of spin or the need to line up makes the real rate lower, perhaps by powers of ten. It's the forward rate alone, in the high-pressure limit, so a small molecule at a reactor's pressure can be far slower, and a surface far faster. The rates aren't checked against measurements, and an error of 10 kJ/mol changes one 8-fold at 300 °C. The methods share their entropies, whose error can be tenfold too, and isn't in the spread.", "200 °C": {"log10_of_the_rate_per_s": {"ωB97M-V": -4.3, "PBE0-D3(BJ)": -4.3, "r²SCAN-D4": -4.7, "ωB97M(2)": -5.5, "CCSD(T)": -5.4}, "spread_across_methods_in_powers_of_ten": 1.1, "in_ωB97M-V": {"set_by": "the products' parting", "ΔH_kJ_per_mol": 207, "log10_of_the_prefactor_of_exp(−ΔH/RT)_per_s": 18.5}}, "300 °C": {"log10_of_the_rate_per_s": {"ωB97M-V": -0.2, "PBE0-D3(BJ)": -0.2, "r²SCAN-D4": -0.6, "ωB97M(2)": -1.2, "CCSD(T)": -1.1}, "spread_across_methods_in_powers_of_ten": 0.9, "in_ωB97M-V": {"set_by": "the products' parting", "ΔH_kJ_per_mol": 205, "log10_of_the_prefactor_of_exp(−ΔH/RT)_per_s": 18.4}}, "400 °C": {"log10_of_the_rate_per_s": {"ωB97M-V": 2.6, "PBE0-D3(BJ)": 2.6, "r²SCAN-D4": 2.4, "ωB97M(2)": 1.8, "CCSD(T)": 1.9}, "spread_across_methods_in_powers_of_ten": 0.8, "in_ωB97M-V": {"set_by": "the products' parting", "ΔH_kJ_per_mol": 203, "log10_of_the_prefactor_of_exp(−ΔH/RT)_per_s": 18.4}}}, "species": [{"species": "[LuBr3]2", "name": "lutetium tribromide dimer", "formula": "Br6Lu2", "spin": "singlet", "starts_relaxed": {"by the learned potential": 56, "by DFT, until clearly higher": 6}, "in_PBE0-D3(BJ)": {"bonds_to_the_centre": [{"ligand": "Br", "count": 4, "distances_Å": {"Lu–Br": 2.526}, "bond_order": 1.07, "relaxed_force_constant_N_per_m": 181, "ligand's_intrinsic_charge_e": -0.34}, {"ligand": "Br", "count": 2, "binds": "bridging", "distances_Å": {"Lu–Br": [2.724, 2.725]}, "sum_of_those_bonds'_orders": 1.22, "ligand's_intrinsic_charge_e": -0.26}], "angles_degrees": {"Br–Lu–Br": [89, 112, 117]}, "distance_between_the_centres_Å": 3.872, "bond_order_between_the_centres": 0.04, "centre's_charge_e": {"intrinsic": 0.94, "Bader": 2.02}, "dipole_moment_D": 0.02, "highest_filled_level_eV": -8.57, "orbital_gap_eV": 5.74, "zero_point_energy_kJ_per_mol": 12.2, "entropy_at_298_K_J_per_mol_K": 569, "strongest_harmonic_infrared_bands_[cm⁻¹,km/mol]": [[161, 35], [184, 22], [227, 78], [253, 89]], "atoms_Å": "Lu 0.000 0.000 0.000; Br -1.434 -0.608 1.989; Br -0.905 1.759 -1.573; Br 2.572 0.523 0.728; Lu 3.432 -1.683 -0.621; Br 4.857 -1.068 -2.615; Br 4.346 -3.444 0.944; Br 0.858 -2.209 -1.342"}}, {"species": "LuBr3", "name": "lutetium tribromide", "formula": "Br3Lu", "spin": "singlet", "starts_relaxed": {"by the learned potential": 16, "by DFT, until clearly higher": 3}, "in_PBE0-D3(BJ)": {"bonds_to_the_centre": [{"ligand": "Br", "count": 3, "distances_Å": {"Lu–Br": 2.537}, "bond_order": 1.03, "relaxed_force_constant_N_per_m": 177, "ligand's_intrinsic_charge_e": -0.37}], "angles_degrees": {"Br–Lu–Br": [120]}, "centre's_charge_e": {"intrinsic": 1.11, "Bader": 2.05}, "dipole_moment_D": 0.0, "highest_filled_level_eV": -8.47, "orbital_gap_eV": 5.58, "zero_point_energy_kJ_per_mol": 5.0, "entropy_at_298_K_J_per_mol_K": 374, "strongest_harmonic_infrared_bands_[cm⁻¹,km/mol]": [[252, 104]], "atoms_Å": "Lu 0.000 0.000 0.000; Br 1.217 -1.488 -1.655; Br 0.039 2.519 -0.294; Br -1.257 -1.033 1.948"}}], "notes_on_the_results": {"remarks": ["The dimer is bridged by 2 Br."]}, "run_times": ["search over shapes, conformers and spins, with the learned potential OrbMol-v2, 2 runs (4 to 8 atoms): 11 to 64 s each on 4 vCPUs (AMD EPYC, Intel Xeon).", "PBE0-D3(BJ) relaxations and vibrations, in the DFT code (8 atoms): 1,984 s on 16 vCPUs (AMD EPYC).", "single points in four functionals, with PBE0's charges and bond orders, in the DFT code (8 atoms): 215 s on 16 vCPUs (Intel Xeon).", "PBE0-D3(BJ) relaxations and vibrations, in the DFT code (4 atoms): 737 s on 4 vCPUs (AMD EPYC).", "single points in four functionals, with PBE0's charges and bond orders, in the DFT code (4 atoms): 185 s on 4 vCPUs (AMD EPYC).", "PBE0 single points without and with spin–orbit coupling, in the DFT code (8 atoms): 64 s on 8 vCPUs (AMD EPYC).", "CCSD(T) in a triple-zeta basis, and MP2 in a quadruple-zeta one, in the DFT code (8 atoms): 44 s on one H200.", "PBE0 single points without and with spin–orbit coupling, in the DFT code (4 atoms): 22 s on 4 vCPUs (AMD EPYC).", "CCSD(T) in a triple-zeta basis, and MP2 in a quadruple-zeta one, in the DFT code (4 atoms): 68 s on 16 vCPUs (AMD EPYC)."]}